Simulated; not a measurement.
{"series": "exchange with a surface group, as the site's atoms change (reaction: SiH₃CH₃(g) + H* → SiH₂CH₃* + H₂(g); crystal: Si; face: (001)-2×1; cover of the other sites: H)", "what_changes": "the site's atoms", "about": "These values are gathered from the members' own records, and the series may have further members that aren't given here. A pair of members is compared in the methods that have both. The methods disagree on it if two put it in opposite orders, each by more than any stated margin, and it's otherwise too close to tell if one is within that margin. Signs are counted likewise. A percentage is null where the mean size is within the margin. Agreement between methods doesn't show that they're right.", "quantities": [{"quantity": "the barrier from the lowest earlier minimum on the surface to the saddle, in eV", "methods_and_checks": ["Plane-wave PAW DFT on slabs in VASP 6.6.1, with no zero-point terms. A learned potential proposed the structures, r²SCAN+rVV10 converged them, and any other method is a single point on those. This sort of step hasn't been checked against measurements. Where 17 of our saddles' energies from the gas were set against experiments, mostly for small molecules on silicon and metals, r²SCAN+rVV10 was off by 0.38 eV on average (70% of their mean size), and too low in 16. On the same structures the error was 0.30 eV (55%) in rev-vdW-DF2, 0.28 eV (51%) in RPBE. These checks, and any counts of repeated searches, are from calculations in our DFT code, another code. On our DFT code's structures for 81 cases, VASP's barriers and energies differed from that code's by a mean 0.016 eV in r²SCAN+rVV10 (1.4% of their mean size), by 0.009 eV or less in HSE06-D3(BJ) and RPBE (under 1%), and by 0.031 eV in rev-vdW-DF2 (3%). In the 38 quickest of 64 cases that were repeated whole, r²SCAN+rVV10's values differed by a median 0.013 eV (1%). But three of those searches ended with another path or site, and had values up to fourfold, or 1.5 eV, apart. RPBE has no dispersion term, so can put a state that dispersion binds, as it does a large adsorbed molecule, far too high. The methods' agreement is therefore also counted without it. A value “on a cluster” is a hybrid's on the slab, corrected to the named method on a cluster that is cut from it, and so isn't independent of that hybrid's."], "members": [{"member": "at a surface Ge atom next to Ge", "r²SCAN+rVV10": 2.04, "CCSD(T) on a cluster": 2.37, "HSE06-D3(BJ)": 2.02, "rev-vdW-DF2": 1.81, "RPBE": 1.93, "ωB97M-V on a cluster": 2.27}, {"member": "at a surface Ge atom next to Si", "note": "Its own record lists a doubt.", "r²SCAN+rVV10": 2.06, "CCSD(T) on a cluster": 2.4, "HSE06-D3(BJ)": 2.05, "rev-vdW-DF2": 1.83, "RPBE": 1.94, "ωB97M-V on a cluster": 2.3}, {"member": "at a surface Si atom", "r²SCAN+rVV10": 2.43, "CCSD(T) on a cluster": 2.78, "HSE06-D3(BJ)": 2.4, "rev-vdW-DF2": 2.34, "RPBE": 2.62, "ωB97M-V on a cluster": 2.74}], "agreement": {"margin": 0.03, "all methods but CCSD(T) on a cluster and RPBE and ωB97M-V on a cluster": {"on_each_member's_sign": {"agree": 3, "disagree": 0}, "on_each_pair's_order": {"agree": 2, "disagree": 0, "too_close_to_tell": 1}}, "all methods": {"on_each_member's_sign": {"agree": 3, "disagree": 0}, "on_each_pair's_order": {"agree": 2, "disagree": 0, "too_close_to_tell": 1}}, "HSE06-D3(BJ) against r²SCAN+rVV10": {"on_each_member's_sign": {"agree": 3, "disagree": 0}, "on_each_pair's_order": {"agree": 2, "disagree": 0, "too_close_to_tell": 1}, "mean_difference": -0.02, "mean_absolute_difference_as_percent_of_the_mean_size": 0.9, "mean_absolute_difference_in_changes_between_members_as_percent_of_their_mean_size": 5.1}, "rev-vdW-DF2 against r²SCAN+rVV10": {"on_each_member's_sign": {"agree": 3, "disagree": 0}, "on_each_pair's_order": {"agree": 2, "disagree": 0, "too_close_to_tell": 1}, "mean_difference": -0.183, "mean_absolute_difference_as_percent_of_the_mean_size": 8.4, "mean_absolute_difference_in_changes_between_members_as_percent_of_their_mean_size": 35.9}, "CCSD(T) on a cluster against r²SCAN+rVV10": {"on_each_member's_sign": {"agree": 3, "disagree": 0}, "on_each_pair's_order": {"agree": 2, "disagree": 0, "too_close_to_tell": 1}, "mean_difference": 0.34, "mean_absolute_difference_as_percent_of_the_mean_size": 15.6, "mean_absolute_difference_in_changes_between_members_as_percent_of_their_mean_size": 5.1}, "RPBE against r²SCAN+rVV10": {"on_each_member's_sign": {"agree": 3, "disagree": 0}, "on_each_pair's_order": {"agree": 2, "disagree": 0, "too_close_to_tell": 1}, "mean_difference": -0.0133, "mean_absolute_difference_as_percent_of_the_mean_size": 6.4, "mean_absolute_difference_in_changes_between_members_as_percent_of_their_mean_size": 79.5}, "ωB97M-V on a cluster against r²SCAN+rVV10": {"on_each_member's_sign": {"agree": 3, "disagree": 0}, "on_each_pair's_order": {"agree": 2, "disagree": 0, "too_close_to_tell": 1}, "mean_difference": 0.26, "mean_absolute_difference_as_percent_of_the_mean_size": 11.9, "mean_absolute_difference_in_changes_between_members_as_percent_of_their_mean_size": 20.5}}}, {"quantity": "the largest rise on the whole way from the reactants to the products, any desorption included, in eV", "methods_and_checks": ["Plane-wave PAW DFT on slabs in VASP 6.6.1, with no zero-point terms. A learned potential proposed the structures, r²SCAN+rVV10 converged them, and any other method is a single point on those. This sort of step hasn't been checked against measurements. Where 17 of our saddles' energies from the gas were set against experiments, mostly for small molecules on silicon and metals, r²SCAN+rVV10 was off by 0.38 eV on average (70% of their mean size), and too low in 16. On the same structures the error was 0.30 eV (55%) in rev-vdW-DF2, 0.28 eV (51%) in RPBE. These checks, and any counts of repeated searches, are from calculations in our DFT code, another code. On our DFT code's structures for 81 cases, VASP's barriers and energies differed from that code's by a mean 0.016 eV in r²SCAN+rVV10 (1.4% of their mean size), by 0.009 eV or less in HSE06-D3(BJ) and RPBE (under 1%), and by 0.031 eV in rev-vdW-DF2 (3%). In the 38 quickest of 64 cases that were repeated whole, r²SCAN+rVV10's values differed by a median 0.013 eV (1%). But three of those searches ended with another path or site, and had values up to fourfold, or 1.5 eV, apart. RPBE has no dispersion term, so can put a state that dispersion binds, as it does a large adsorbed molecule, far too high. The methods' agreement is therefore also counted without it. A value “on a cluster” is a hybrid's on the slab, corrected to the named method on a cluster that is cut from it, and so isn't independent of that hybrid's."], "members": [{"member": "at a surface Ge atom next to Ge", "r²SCAN+rVV10": 2.04, "CCSD(T) on a cluster": 2.37, "HSE06-D3(BJ)": 2.02, "rev-vdW-DF2": 1.81, "RPBE": 2.13, "ωB97M-V on a cluster": 2.27}, {"member": "at a surface Ge atom next to Si", "note": "Its own record lists a doubt.", "r²SCAN+rVV10": 2.06, "CCSD(T) on a cluster": 2.4, "HSE06-D3(BJ)": 2.05, "rev-vdW-DF2": 1.83, "RPBE": 2.15, "ωB97M-V on a cluster": 2.3}, {"member": "at a surface Si atom", "r²SCAN+rVV10": 2.43, "CCSD(T) on a cluster": 2.78, "HSE06-D3(BJ)": 2.4, "rev-vdW-DF2": 2.34, "RPBE": 2.81, "ωB97M-V on a cluster": 2.74}], "agreement": {"margin": 0.03, "all methods but CCSD(T) on a cluster and RPBE and ωB97M-V on a cluster": {"on_each_member's_sign": {"agree": 3, "disagree": 0}, "on_each_pair's_order": {"agree": 2, "disagree": 0, "too_close_to_tell": 1}}, "all methods": {"on_each_member's_sign": {"agree": 3, "disagree": 0}, "on_each_pair's_order": {"agree": 2, "disagree": 0, "too_close_to_tell": 1}}, "HSE06-D3(BJ) against r²SCAN+rVV10": {"on_each_member's_sign": {"agree": 3, "disagree": 0}, "on_each_pair's_order": {"agree": 2, "disagree": 0, "too_close_to_tell": 1}, "mean_difference": -0.02, "mean_absolute_difference_as_percent_of_the_mean_size": 0.9, "mean_absolute_difference_in_changes_between_members_as_percent_of_their_mean_size": 5.1}, "rev-vdW-DF2 against r²SCAN+rVV10": {"on_each_member's_sign": {"agree": 3, "disagree": 0}, "on_each_pair's_order": {"agree": 2, "disagree": 0, "too_close_to_tell": 1}, "mean_difference": -0.183, "mean_absolute_difference_as_percent_of_the_mean_size": 8.4, "mean_absolute_difference_in_changes_between_members_as_percent_of_their_mean_size": 35.9}, "CCSD(T) on a cluster against r²SCAN+rVV10": {"on_each_member's_sign": {"agree": 3, "disagree": 0}, "on_each_pair's_order": {"agree": 2, "disagree": 0, "too_close_to_tell": 1}, "mean_difference": 0.34, "mean_absolute_difference_as_percent_of_the_mean_size": 15.6, "mean_absolute_difference_in_changes_between_members_as_percent_of_their_mean_size": 5.1}, "RPBE against r²SCAN+rVV10": {"on_each_member's_sign": {"agree": 3, "disagree": 0}, "on_each_pair's_order": {"agree": 2, "disagree": 0, "too_close_to_tell": 1}, "mean_difference": 0.187, "mean_absolute_difference_as_percent_of_the_mean_size": 8.6, "mean_absolute_difference_in_changes_between_members_as_percent_of_their_mean_size": 74.4}, "ωB97M-V on a cluster against r²SCAN+rVV10": {"on_each_member's_sign": {"agree": 3, "disagree": 0}, "on_each_pair's_order": {"agree": 2, "disagree": 0, "too_close_to_tell": 1}, "mean_difference": 0.26, "mean_absolute_difference_as_percent_of_the_mean_size": 11.9, "mean_absolute_difference_in_changes_between_members_as_percent_of_their_mean_size": 20.5}}}, {"quantity": "the saddle's energy from the gas, in eV", "methods_and_checks": ["Plane-wave PAW DFT on slabs in VASP 6.6.1, with no zero-point terms. A learned potential proposed the structures, r²SCAN+rVV10 converged them, and any other method is a single point on those. This sort of step hasn't been checked against measurements. Where 17 of our saddles' energies from the gas were set against experiments, mostly for small molecules on silicon and metals, r²SCAN+rVV10 was off by 0.38 eV on average (70% of their mean size), and too low in 16. On the same structures the error was 0.30 eV (55%) in rev-vdW-DF2, 0.28 eV (51%) in RPBE. These checks, and any counts of repeated searches, are from calculations in our DFT code, another code. On our DFT code's structures for 81 cases, VASP's barriers and energies differed from that code's by a mean 0.016 eV in r²SCAN+rVV10 (1.4% of their mean size), by 0.009 eV or less in HSE06-D3(BJ) and RPBE (under 1%), and by 0.031 eV in rev-vdW-DF2 (3%). In the 38 quickest of 64 cases that were repeated whole, r²SCAN+rVV10's values differed by a median 0.013 eV (1%). But three of those searches ended with another path or site, and had values up to fourfold, or 1.5 eV, apart. RPBE has no dispersion term, so can put a state that dispersion binds, as it does a large adsorbed molecule, far too high. The methods' agreement is therefore also counted without it. A value “on a cluster” is a hybrid's on the slab, corrected to the named method on a cluster that is cut from it, and so isn't independent of that hybrid's."], "members": [{"member": "at a surface Ge atom next to Ge", "r²SCAN+rVV10": 1.8, "CCSD(T) on a cluster": 2.06, "HSE06-D3(BJ)": 1.67, "rev-vdW-DF2": 1.55, "RPBE": 2.13, "ωB97M-V on a cluster": 1.95}, {"member": "at a surface Ge atom next to Si", "note": "Its own record lists a doubt.", "r²SCAN+rVV10": 1.82, "CCSD(T) on a cluster": 2.08, "HSE06-D3(BJ)": 1.7, "rev-vdW-DF2": 1.57, "RPBE": 2.15, "ωB97M-V on a cluster": 1.98}, {"member": "at a surface Si atom", "r²SCAN+rVV10": 2.2, "CCSD(T) on a cluster": 2.46, "HSE06-D3(BJ)": 2.06, "rev-vdW-DF2": 2.08, "RPBE": 2.81, "ωB97M-V on a cluster": 2.43}], "agreement": {"margin": 0.03, "all methods but CCSD(T) on a cluster and RPBE and ωB97M-V on a cluster": {"on_each_member's_sign": {"agree": 3, "disagree": 0}, "on_each_pair's_order": {"agree": 2, "disagree": 0, "too_close_to_tell": 1}}, "all methods": {"on_each_member's_sign": {"agree": 3, "disagree": 0}, "on_each_pair's_order": {"agree": 2, "disagree": 0, "too_close_to_tell": 1}}, "HSE06-D3(BJ) against r²SCAN+rVV10": {"on_each_member's_sign": {"agree": 3, "disagree": 0}, "on_each_pair's_order": {"agree": 2, "disagree": 0, "too_close_to_tell": 1}, "mean_difference": -0.13, "mean_absolute_difference_as_percent_of_the_mean_size": 6.7, "mean_absolute_difference_in_changes_between_members_as_percent_of_their_mean_size": 5.0}, "rev-vdW-DF2 against r²SCAN+rVV10": {"on_each_member's_sign": {"agree": 3, "disagree": 0}, "on_each_pair's_order": {"agree": 2, "disagree": 0, "too_close_to_tell": 1}, "mean_difference": -0.207, "mean_absolute_difference_as_percent_of_the_mean_size": 10.7, "mean_absolute_difference_in_changes_between_members_as_percent_of_their_mean_size": 32.5}, "CCSD(T) on a cluster against r²SCAN+rVV10": {"on_each_member's_sign": {"agree": 3, "disagree": 0}, "on_each_pair's_order": {"agree": 2, "disagree": 0, "too_close_to_tell": 1}, "mean_difference": 0.26, "mean_absolute_difference_as_percent_of_the_mean_size": 13.4, "mean_absolute_difference_in_changes_between_members_as_percent_of_their_mean_size": 0.0}, "RPBE against r²SCAN+rVV10": {"on_each_member's_sign": {"agree": 3, "disagree": 0}, "on_each_pair's_order": {"agree": 2, "disagree": 0, "too_close_to_tell": 1}, "mean_difference": 0.423, "mean_absolute_difference_as_percent_of_the_mean_size": 21.8, "mean_absolute_difference_in_changes_between_members_as_percent_of_their_mean_size": 70.0}, "ωB97M-V on a cluster against r²SCAN+rVV10": {"on_each_member's_sign": {"agree": 3, "disagree": 0}, "on_each_pair's_order": {"agree": 2, "disagree": 0, "too_close_to_tell": 1}, "mean_difference": 0.18, "mean_absolute_difference_as_percent_of_the_mean_size": 9.3, "mean_absolute_difference_in_changes_between_members_as_percent_of_their_mean_size": 20.0}}}, {"quantity": "the adsorption energy, in eV", "methods_and_checks": ["Plane-wave PAW DFT on slabs in VASP 6.6.1, with no zero-point terms. A learned potential proposed the structures, r²SCAN+rVV10 converged them, and any other method is a single point on those. This sort of step hasn't been checked against measurements. Where 17 of our saddles' energies from the gas were set against experiments, mostly for small molecules on silicon and metals, r²SCAN+rVV10 was off by 0.38 eV on average (70% of their mean size), and too low in 16. On the same structures the error was 0.30 eV (55%) in rev-vdW-DF2, 0.28 eV (51%) in RPBE. These checks, and any counts of repeated searches, are from calculations in our DFT code, another code. On our DFT code's structures for 81 cases, VASP's barriers and energies differed from that code's by a mean 0.016 eV in r²SCAN+rVV10 (1.4% of their mean size), by 0.009 eV or less in HSE06-D3(BJ) and RPBE (under 1%), and by 0.031 eV in rev-vdW-DF2 (3%). In the 38 quickest of 64 cases that were repeated whole, r²SCAN+rVV10's values differed by a median 0.013 eV (1%). But three of those searches ended with another path or site, and had values up to fourfold, or 1.5 eV, apart. RPBE has no dispersion term, so can put a state that dispersion binds, as it does a large adsorbed molecule, far too high. The methods' agreement is therefore also counted without it. A value “on a cluster” is a hybrid's on the slab, corrected to the named method on a cluster that is cut from it, and so isn't independent of that hybrid's."], "members": [{"member": "at a surface Ge atom next to Ge", "r²SCAN+rVV10": -0.25, "CCSD(T) on a cluster": -0.31, "HSE06-D3(BJ)": -0.35, "rev-vdW-DF2": -0.26, "RPBE": 0.2, "ωB97M-V on a cluster": -0.32}, {"member": "at a surface Ge atom next to Si", "note": "Its own record lists a doubt.", "r²SCAN+rVV10": -0.25, "CCSD(T) on a cluster": -0.32, "HSE06-D3(BJ)": -0.35, "rev-vdW-DF2": -0.26, "RPBE": 0.21, "ωB97M-V on a cluster": -0.33}, {"member": "at a surface Si atom", "r²SCAN+rVV10": -0.23, "CCSD(T) on a cluster": -0.31, "HSE06-D3(BJ)": -0.34, "rev-vdW-DF2": -0.26, "RPBE": 0.19, "ωB97M-V on a cluster": -0.31}], "agreement": {"margin": 0.03, "all methods but CCSD(T) on a cluster and RPBE and ωB97M-V on a cluster": {"on_each_member's_sign": {"agree": 3, "disagree": 0}, "on_each_pair's_order": {"agree": 0, "disagree": 0, "too_close_to_tell": 3}}, "all methods": {"on_each_member's_sign": {"agree": 0, "disagree": 3}, "on_each_pair's_order": {"agree": 0, "disagree": 0, "too_close_to_tell": 3}}, "HSE06-D3(BJ) against r²SCAN+rVV10": {"on_each_member's_sign": {"agree": 3, "disagree": 0}, "on_each_pair's_order": {"agree": 0, "disagree": 0, "too_close_to_tell": 3}, "mean_difference": -0.103, "mean_absolute_difference_as_percent_of_the_mean_size": 42.5, "mean_absolute_difference_in_changes_between_members_as_percent_of_their_mean_size": null}, "rev-vdW-DF2 against r²SCAN+rVV10": {"on_each_member's_sign": {"agree": 3, "disagree": 0}, "on_each_pair's_order": {"agree": 0, "disagree": 0, "too_close_to_tell": 3}, "mean_difference": -0.0167, "mean_absolute_difference_as_percent_of_the_mean_size": 6.8, "mean_absolute_difference_in_changes_between_members_as_percent_of_their_mean_size": null}, "CCSD(T) on a cluster against r²SCAN+rVV10": {"on_each_member's_sign": {"agree": 3, "disagree": 0}, "on_each_pair's_order": {"agree": 0, "disagree": 0, "too_close_to_tell": 3}, "mean_difference": -0.07, "mean_absolute_difference_as_percent_of_the_mean_size": 28.8, "mean_absolute_difference_in_changes_between_members_as_percent_of_their_mean_size": null}, "RPBE against r²SCAN+rVV10": {"on_each_member's_sign": {"agree": 0, "disagree": 3}, "on_each_pair's_order": {"agree": 0, "disagree": 0, "too_close_to_tell": 3}, "mean_difference": 0.443, "mean_absolute_difference_as_percent_of_the_mean_size": 182.2, "mean_absolute_difference_in_changes_between_members_as_percent_of_their_mean_size": null}, "ωB97M-V on a cluster against r²SCAN+rVV10": {"on_each_member's_sign": {"agree": 3, "disagree": 0}, "on_each_pair's_order": {"agree": 0, "disagree": 0, "too_close_to_tell": 3}, "mean_difference": -0.0767, "mean_absolute_difference_as_percent_of_the_mean_size": 31.5, "mean_absolute_difference_in_changes_between_members_as_percent_of_their_mean_size": null}}}, {"quantity": "the reaction energy, in eV", "methods_and_checks": ["Plane-wave PAW DFT on slabs in VASP 6.6.1, with no zero-point terms. A learned potential proposed the structures, r²SCAN+rVV10 converged them, and any other method is a single point on those. This sort of step hasn't been checked against measurements. Where 17 of our saddles' energies from the gas were set against experiments, mostly for small molecules on silicon and metals, r²SCAN+rVV10 was off by 0.38 eV on average (70% of their mean size), and too low in 16. On the same structures the error was 0.30 eV (55%) in rev-vdW-DF2, 0.28 eV (51%) in RPBE. These checks, and any counts of repeated searches, are from calculations in our DFT code, another code. On our DFT code's structures for 81 cases, VASP's barriers and energies differed from that code's by a mean 0.016 eV in r²SCAN+rVV10 (1.4% of their mean size), by 0.009 eV or less in HSE06-D3(BJ) and RPBE (under 1%), and by 0.031 eV in rev-vdW-DF2 (3%). In the 38 quickest of 64 cases that were repeated whole, r²SCAN+rVV10's values differed by a median 0.013 eV (1%). But three of those searches ended with another path or site, and had values up to fourfold, or 1.5 eV, apart. RPBE has no dispersion term, so can put a state that dispersion binds, as it does a large adsorbed molecule, far too high. The methods' agreement is therefore also counted without it. A value “on a cluster” is a hybrid's on the slab, corrected to the named method on a cluster that is cut from it, and so isn't independent of that hybrid's."], "members": [{"member": "at a surface Ge atom next to Ge", "r²SCAN+rVV10": -0.33, "CCSD(T) on a cluster": -0.33, "HSE06-D3(BJ)": -0.42, "rev-vdW-DF2": -0.39, "RPBE": -0.06, "ωB97M-V on a cluster": -0.29}, {"member": "at a surface Ge atom next to Si", "note": "Its own record lists a doubt.", "r²SCAN+rVV10": -0.34, "CCSD(T) on a cluster": -0.35, "HSE06-D3(BJ)": -0.44, "rev-vdW-DF2": -0.4, "RPBE": -0.04, "ωB97M-V on a cluster": -0.31}, {"member": "at a surface Si atom", "r²SCAN+rVV10": -0.2, "CCSD(T) on a cluster": -0.2, "HSE06-D3(BJ)": -0.31, "rev-vdW-DF2": -0.28, "RPBE": 0.15, "ωB97M-V on a cluster": -0.15}], "agreement": {"margin": 0.03, "all methods but CCSD(T) on a cluster and RPBE and ωB97M-V on a cluster": {"on_each_member's_sign": {"agree": 3, "disagree": 0}, "on_each_pair's_order": {"agree": 2, "disagree": 0, "too_close_to_tell": 1}}, "all methods": {"on_each_member's_sign": {"agree": 2, "disagree": 1}, "on_each_pair's_order": {"agree": 2, "disagree": 0, "too_close_to_tell": 1}}, "HSE06-D3(BJ) against r²SCAN+rVV10": {"on_each_member's_sign": {"agree": 3, "disagree": 0}, "on_each_pair's_order": {"agree": 2, "disagree": 0, "too_close_to_tell": 1}, "mean_difference": -0.1, "mean_absolute_difference_as_percent_of_the_mean_size": 34.5, "mean_absolute_difference_in_changes_between_members_as_percent_of_their_mean_size": 14.3}, "rev-vdW-DF2 against r²SCAN+rVV10": {"on_each_member's_sign": {"agree": 3, "disagree": 0}, "on_each_pair's_order": {"agree": 2, "disagree": 0, "too_close_to_tell": 1}, "mean_difference": -0.0667, "mean_absolute_difference_as_percent_of_the_mean_size": 23.0, "mean_absolute_difference_in_changes_between_members_as_percent_of_their_mean_size": 14.3}, "CCSD(T) on a cluster against r²SCAN+rVV10": {"on_each_member's_sign": {"agree": 3, "disagree": 0}, "on_each_pair's_order": {"agree": 2, "disagree": 0, "too_close_to_tell": 1}, "mean_difference": -0.00333, "mean_absolute_difference_as_percent_of_the_mean_size": 1.1, "mean_absolute_difference_in_changes_between_members_as_percent_of_their_mean_size": 7.1}, "RPBE against r²SCAN+rVV10": {"on_each_member's_sign": {"agree": 2, "disagree": 1}, "on_each_pair's_order": {"agree": 2, "disagree": 0, "too_close_to_tell": 1}, "mean_difference": 0.307, "mean_absolute_difference_as_percent_of_the_mean_size": 105.7, "mean_absolute_difference_in_changes_between_members_as_percent_of_their_mean_size": 57.1}, "ωB97M-V on a cluster against r²SCAN+rVV10": {"on_each_member's_sign": {"agree": 3, "disagree": 0}, "on_each_pair's_order": {"agree": 2, "disagree": 0, "too_close_to_tell": 1}, "mean_difference": 0.04, "mean_absolute_difference_as_percent_of_the_mean_size": 13.8, "mean_absolute_difference_in_changes_between_members_as_percent_of_their_mean_size": 14.3}}}]}